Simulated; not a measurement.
{"material": "amorphous Si₂N₂O", "defect": "O in place of N", "method": "These results are calculated by density functional theory, in the hybrid HSE06 unless a key names another functional. The film is modelled by 6 periodic cells, with no surface, which were chosen from 32 for a low energy, a wide gap and few dangling bonds. First the learned potential PET-MAD-S 1.6 quenched 1 from the melt at about 60 K/ps, with springs to keep hot anions from pairing; learned NEP potentials quenched 5 from the melt at about 4 K/ps and a chosen density, with springs against gas molecules, and the learned PET-MAD-S 1.6 annealed those. r²SCAN then aged each by keeping whichever of over 100 local disturbances lowered it, and r²SCAN+rVV10 relaxed it to zero stress. Plain r²SCAN then relaxed its atoms once more. Each site is a random N atom of a cell. The film only relaxes about the defect, and isn't melted or annealed with it, so an impurity that was there during growth may be bonded otherwise. Our plane-wave PAW DFT code relaxed each charge at fixed volume and spin, first in r²SCAN (500 eV) from distorted starts and from the neighbouring charges' structures, and then in HSE06 (450 eV) from the best of those, at the k-point (¼, ¼, ¼), with Γ too for the band edges. Spin–orbit coupling and zero-point motion are left out. Charged cells have Kumagai and Oba's correction, and vertical levels that of Gake et al., both in our own code, with the film's dielectric constants from perturbation theory in r²SCAN, at Γ in one to three of its cells.", "known_error": "In our tests, mostly on vacancies, H and main-group guests in oxides and nitrides, a site's thermodynamic level in HSE06 moved by 0.05 eV in VASP at the same structures (root mean square), by 0.2 in a cell four times as large, and by 0.2 with 60% more starts, which moved a mean of six sites by 0.1. Most hardly moved, and a few by 1 eV or more. Those starts moved HSE06's vertical levels by 0.4 eV, and formation energies in both HSE06 and r²SCAN by 0.2, apart from two sites in Si₃N₄. Where we compared them, HSE06's gaps of such cells lay from about 1.5 eV under measured ones (SiO₂ and AlN) to about 1 over (Nb₂O₅), so whether a level near an edge is in a real film's gap isn't settled.", "check_against_measurements": "We found no measured level of an identified defect in an amorphous nitride. In HSE06, eleven vertical levels in amorphous oxides were 0.9 eV from measured absorption, photoemission and detrapping energies (root mean square), which misses our bar of 0.6, though an absorption also has the attraction that these leave out. The error in a change was 1.2 eV, against 2.1 for predicting none. HSE06's thermodynamic levels in two silicate glasses failed against redox potentials in melts: under 80% of pairs were in order, and changes were worse than predicting none. A melt compensates each charge and these cells don't, and the errors follow the defect's charge, by about 1 eV for each unit.", "warnings": ["Some of these results are doubtful; see the notes after them."], "definitions": "A level is the Fermi level at which two relaxed charges are equal in energy, whatever barrier lies between them. A vertical level keeps the atoms of its first charge, and has no attraction between electron and hole. Each method's edges are its own highest filled and lowest empty levels of the same cell with nothing added. They can be tail states, and they and the film's own traps can lie on the miscoordinated atoms that a fast quench leaves. U is the level at which a charge gains an electron less that at which it loses one. It is given only at sites where every carrier is on or beside the defect, so its mean needn't be the difference of the mean levels. A carrier counts as spread if under about half of it lies in a sphere of 15 atoms' volume. So small a cell can't hold a shallow, hydrogen-like state. A state with no unpaired electron is spin-restricted. Each method has its own state of each charge, which is the lowest that it found, except that one with a spread carrier has to be 0.7 eV lower to count, and one with a carrier trapped elsewhere 0.5 eV. Charges that weren't tried can be lower, as the film itself can trap further carriers. A bond is any contact within 0.45 Å of the covalent radii's sum that no third atom bridges at over 80°. Formation energies have the Fermi level at the method's own valence edge, and exchange atoms with O₂ molecules and N₂ molecules. They leave out what the glass itself gained, where undoing the defect shows a gain. An atom's spin or share is that in its Voronoi cell.", "charges_tried": ["+1", "0", "−1"], "site": "2 of 6", "place_angstrom": [9.05, 10.04, 9.87], "bonds_of_the_N_that_was_there_in_r2scan": "Si at 1.73, Si at 1.75, Si at 1.76 Å", "the_host_cells_atoms_by_number_of_bonds_in_r2scan": {"N": {"3": 44}, "O": {"2": 21, "3": 1}, "Si": {"4": 43, "5": 1}}, "structure_before_relaxing_made_from_the_r2scan_host": {"lattice_angstrom": [[11.263, -0.016, 0.034], [-0.017, 10.903, 0.056], [0.034, 0.056, 10.665]], "positions_angstrom": {"N1": [6.02, 0.72, 3.54], "N2": [8.65, 7.94, 7.77], "N3": [4.71, 7.51, 4.01], "N4": [7.74, 3.04, 8.18], "N5": [6.32, 3.41, 5.76], "N6": [2.37, 7.29, 5.45], "N7": [6.5, 10.7, 0.97], "N8": [9.62, 5.68, 1.91], "N9": [10.69, 3.6, 8.2], "N10": [6.73, 6.62, 5.93], "N11": [1.25, 10.53, 1.09], "N12": [2.36, 8.03, 0.31], "N13": [1.79, 3.39, 8.07], "N14": [4.74, 6.95, 9.86], "N15": [2.64, 7.97, 8.29], "N16": [6.69, 5.69, 8.48], "N17": [4.61, 8.49, 6.54], "N18": [7.08, 6.24, 0.83], "N19": [3.99, 10.61, 2.2], "N20": [11.16, 1.14, 9.6], "N21": [6.16, 3.87, 10.51], "N22": [10.05, 3.63, 3.53], "N23": [0.13, 8.1, 6.72], "N24": [7.45, 0.67, 6.04], "N25": [9.88, 1.01, 4.5], "N26": [3.45, 3.3, 0.99], "N27": [0.91, 2.76, 0.24], "N28": [10.05, 10.53, 7.37], "N29": [9.3, 9.41, 5.38], "N30": [0.41, 9.38, 9.29], "N31": [7.08, 8.58, 10.02], "N32": [0.37, 3.45, 5.36], "N33": [3.88, 5.75, 7.33], "N34": [4.93, 4.99, 4.56], "N35": [2.87, 6.47, 2.73], "N36": [0.07, 6.18, 4.13], "N37": [4.34, 9.75, 10.13], "N38": [4.14, 2.52, 3.79], "N39": [4.3, 4.11, 8.98], "N40": [4.5, 10.82, 5.25], "N41": [9.05, 2.83, 6.14], "N42": [6.81, 9.15, 4.66], "N43": [0.33, 7.7, 1.61], "O44": [0.87, 5.58, 6.73], "O45": [2.13, 9.99, 6.81], "O46": [8.67, 4.71, 10.08], "O47": [5.34, 8.25, 1.4], "O48": [2.15, 9.01, 3.32], "O49": [10.62, 1.09, 1.84], "O50": [9.45, 7.24, 10.31], "O51": [1.65, 5.37, 0.57], "O52": [4.24, 11.06, 7.78], "O53": [6.55, 0.19, 8.98], "O54": [9.15, 7.69, 3.39], "O55": [7.66, 3.94, 2.01], "O56": [3.64, 3.22, 6.32], "O57": [5.13, 4.85, 2.14], "O58": [8.9, 5.35, 7.1], "O59": [8.79, 10.11, 2.89], "O60": [8.21, 1.54, 2.19], "O61": [2.38, 0.68, 3.57], "O62": [4.5, 1.57, 9.88], "O63": [5.68, 2.27, 1.63], "O64": [7.86, 5.13, 4.17], "O65": [1.39, 3.97, 2.74], "Si66": [9.17, 3.78, 7.54], "Si67": [4.98, 9.83, 1.1], "Si68": [5.76, 7.96, 5.31], "Si69": [3.78, 10.08, 6.59], "Si70": [7.27, 4.25, 9.29], "Si71": [7.35, 10.28, 10.2], "Si72": [10.47, 6.95, 2.75], "Si73": [2.31, 10.43, 2.49], "Si74": [4.16, 0.69, 3.67], "Si75": [7.44, 2.35, 6.53], "Si76": [3.55, 8.22, 9.74], "Si77": [7.74, 6.49, 7.34], "Si78": [1.84, 6.79, 1.35], "Si79": [8.65, 8.37, 9.45], "Si80": [8.77, 5.95, 0.44], "Si81": [2.97, 7.76, 3.92], "Si82": [6.52, 4.7, 1.21], "Si83": [4.6, 3.12, 10.29], "Si84": [6.26, 10.78, 5.0], "Si85": [4.7, 3.4, 5.12], "Si86": [1.82, 3.86, 1.15], "Si87": [3.39, 7.29, 6.86], "Si88": [8.44, 8.99, 4.02], "Si89": [8.8, 4.58, 2.96], "Si90": [10.44, 10.63, 9.03], "Si91": [3.3, 4.08, 7.65], "Si92": [0.54, 2.77, 9.19], "Si93": [6.69, 1.04, 2.08], "Si94": [9.17, 0.13, 5.87], "Si95": [4.92, 0.19, 9.16], "Si96": [4.42, 5.98, 3.3], "Si97": [4.96, 5.7, 8.7], "Si98": [6.57, 5.06, 5.15], "Si99": [0.39, 1.11, 0.57], "Si100": [9.43, 0.71, 2.86], "Si101": [6.05, 7.44, 0.16], "Si102": [0.29, 4.42, 3.88], "Si103": [0.62, 4.0, 6.96], "Si104": [0.92, 8.96, 0.34], "Si105": [0.73, 6.83, 5.68], "Si106": [1.29, 8.92, 7.8], "Si107": [9.85, 8.82, 6.84], "Si108": [4.48, 3.11, 2.29], "Si109": [10.15, 2.64, 4.91], "O110": [9.05, 10.04, 9.87]}}, "gap_in_hse06_ev": 4.63, "gap_in_r2scan_ev": 3.67, "levels": [{"charges": "+1/0", "above_valence_edge_in_hse06_ev": 3.09, "below_conduction_edge_in_hse06_ev": 1.54, "above_valence_edge_in_r2scan_ev": 2.35, "notes_on_hse06": ["Here the spin changes on the atoms beside the O, and hardly on the O itself."]}, {"charges": "0/−1", "above_valence_edge_in_hse06_ev": 2.64, "below_conduction_edge_in_hse06_ev": 1.99, "above_valence_edge_in_r2scan_ev": 2.08, "notes_on_hse06": ["Here the spin changes on the atoms beside the O, and hardly on the O itself."]}, {"charges": "+1/−1", "above_valence_edge_in_hse06_ev": 2.86, "below_conduction_edge_in_hse06_ev": 1.76, "above_valence_edge_in_r2scan_ev": 2.21}], "vertical_levels": [{"from_charge": "0", "to_charge": "+1", "above_valence_edge_in_hse06_ev": 0.76, "below_conduction_edge_in_hse06_ev": 3.87}, {"from_charge": "0", "to_charge": "−1", "above_valence_edge_in_hse06_ev": 5.02, "below_conduction_edge_in_hse06_ev": -0.4, "notes_on_hse06": ["Here it lies within the conduction band."]}], "u_by_charge_in_hse06_ev": {"0": -0.45}, "states_in_hse06": [{"charge": "+1", "unpaired_electrons": 0, "lowest_of_the_charges_tried_at_fermi_levels": "below 2.86 eV", "formation_energy_in_hse06_ev": -3.43, "formation_energy_in_r2scan_ev": -2.77, "correction_included_in_hse06_ev": 0.28, "bonds_of_the_added_O": "Si at 1.79, Si at 1.81, Si at 1.81 Å", "unpaired_electrons_tried_in_either_method": [0], "starts": {"HSE06": 1, "r²SCAN": 7}, "largest_force_ev_per_angstrom": 0.014}, {"charge": "0", "unpaired_electrons": 1, "carriers": "on or beside the defect", "formation_energy_in_hse06_ev": -0.35, "formation_energy_in_r2scan_ev": -0.43, "bonds_of_the_added_O": "Si at 1.64, Si at 1.65 Å", "atoms_with_most_spin": [{"atom": "Si71", "spin": 0.64, "from_the_added_atom_angstrom": 2.3, "bonds": "O at 1.65, N at 1.71, N at 1.78 Å"}, {"atom": "O110", "spin": 0.11}], "unpaired_electrons_tried_in_either_method": [1], "starts": {"HSE06": 1, "r²SCAN": 10}, "largest_force_ev_per_angstrom": 0.024, "relaxed_positions_of_atoms_that_moved_over_0.15_angstrom": {"N7": [6.31, 10.79, 1.05], "N30": [0.63, 9.41, 9.26], "N31": [7.22, 8.75, 10.14], "Si71": [7.29, 10.51, 10.32], "Si90": [10.65, 10.57, 8.95], "O110": [9.44, 9.78, 9.75]}}, {"charge": "−1", "unpaired_electrons": 0, "carriers": "on or beside the defect", "lowest_of_the_charges_tried_at_fermi_levels": "above 2.86 eV", "formation_energy_in_hse06_ev": 2.29, "formation_energy_in_r2scan_ev": 1.65, "correction_included_in_hse06_ev": 0.28, "bonds_of_the_added_O": "Si at 1.62, Si at 1.72 Å", "shortest_new_or_shortened_unbridged_contacts_between_the_films_cations": ["Si77–Si79 at 2.34 Å"], "unpaired_electrons_tried_in_either_method": [0, 2], "starts": {"HSE06": 1, "r²SCAN": 18}, "largest_force_ev_per_angstrom": 0.017, "relaxed_positions_of_atoms_that_moved_over_0.15_angstrom": {"N2": [9.35, 9.08, 8.29], "N16": [6.49, 5.39, 8.46], "N22": [9.99, 3.78, 3.52], "N23": [0.23, 8.26, 6.67], "N25": [9.85, 1.15, 4.41], "N28": [10.3, 11.0, 7.21], "N29": [9.35, 9.58, 5.4], "N31": [7.27, 8.61, 10.0], "N39": [4.07, 4.11, 9.13], "O44": [0.74, 5.68, 6.74], "O46": [8.56, 4.54, 10.11], "O50": [9.38, 7.0, 10.02], "O64": [7.77, 5.25, 4.13], "Si70": [7.17, 4.06, 9.3], "Si77": [7.52, 6.35, 7.48], "Si79": [8.46, 7.9, 8.97], "Si90": [10.26, 10.6, 8.96], "Si94": [9.22, 0.34, 5.83], "Si97": [4.83, 5.63, 8.78], "Si107": [10.13, 9.25, 6.83], "O110": [9.01, 10.77, 10.13]}}], "notes_on_the_results": {"warnings": ["In Si₃N₄, in both HSE06 and r²SCAN, a longer search lowered a few sites of defects in place of N by 2 eV or more, as the network rebonded about them, so these formation energies are the least settled."]}}